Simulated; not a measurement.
{"material": "amorphous Ge₄₉Sb₁₈Se₃₃", "family": "selector and phase-change alloys", "design": {"base": "Ge", "second": "Sb", "second_percent": 18, "third": "Se", "third_percent": 33, "fourth": null, "fourth_percent": 0}, "nominal_atomic_percent": {"Ge": 49.0, "Sb": 18.0, "Se": 33.0}, "method": "One cell of this glass, which learned potentials quenched from the melt and DFT then relaxed. One cell's values scatter about the glass's. The melts were cooled under a load, which was chosen to bring six trial glasses near their measured densities. So fast a quench leaves more disorder than a real glass has, and the composition may really crystallise or unmix. The cells were relaxed in r²SCAN+rVV10 at one k-point, without spin, first by VASP and then more tightly by our DFT code, which moved this cell's atoms by up to 0.10 Å. The density, the neighbours, the spectrum and HSE06's levels are our DFT code's, of the cells as it left them. The moduli, the formation energy and any dielectric constant are VASP's, of the cells as VASP had left them. A cell counts as relaxed if no force is over 0.15 eV/Å. A learned potential proposes how the ions follow a strain or a field, and directions in which it slides are pinned. That can leave one cell's modulus a fifth too high. The moduli are Voigt's averages, an upper bound. Neighbours are counted within 0.4 Å of the sum of their covalent radii but not across four-membered rings, and their means are over the atoms. The mean bond length averages each kind of bond's median. The formation energy is from the elements' crystals and molecules, whose runs had their own cutoff and k-meshes, with no correction. The electrons' responses are plain r²SCAN's. The spectrum is our DFT code's, of independent electrons on a 2×2×2 mesh, with the empty bands raised by HSE06's shift. Tauc's line is fitted where α is 100,000 to 400,000 per cm. The index is at 1550 nm, from that spectrum alone. The index leaves out the defects' absorption, below the Tauc gap or under 0.25 eV in r²SCAN. A nearly gapless cell's index can be a fifth from the others'. In plain r²SCAN this cell's gap is 0.29 eV at Γ, but it has none on the spectrum's mesh, so a gap at Γ overstates its band gap.", "check_against_measurements": {"summary": "Against measurements on chalcogenide films and glasses, this method's mean error, and its root-mean-square error in a change, were: density 3% low and 4% (32 cases, and 1 with no value); Young's modulus 14% low and 20% (32 cases); index 7% high and 11% (18 cases); dielectric constant κ 4% high and 24% (8 cases, and 2 with no value); Tauc gap 22% low and 29% (27 cases). Over amorphous materials of all sorts, they were 1% high and 2% for 50 bond lengths, and 1% high and 13% for 53 coordination numbers. Between like materials the Tauc gap did no better than predicting no change. There were too few cases to judge dielectric constant κ. No formation energy or thermal conductivity was compared. The check didn't have our DFT code's relaxation, spectra and levels, so the errors with those are untested.", "properties": {"density": {"bar": "met", "least_change_taken_as_resolved": "10%"}, "Young's modulus": {"bar": "missed, with an error in a change of 20%, against a bar of 13% and 44% for predicting no change", "least_change_taken_as_resolved": "22%"}, "refractive index": {"bar": "missed, with an error in a change of 11%, against a bar of 3.5% and 22% for predicting no change", "least_change_taken_as_resolved": "13%"}, "mean bond length": {"bar": "missed, with an error in a change of 2.7% among films, against a bar of 2% and 22% for predicting no change", "least_change_taken_as_resolved": "4%"}, "mean coordination number": {"bar": "missed, with an error in a change of 13% (15% among films), against a bar of 10% and 69% for predicting no change", "least_change_taken_as_resolved": "17%"}}, "failed": {"Tauc gap, between like materials": "an error in a change of 29%, against a bar of 9% and 24% for predicting no change"}}, "atoms_in_the_cell": {"Ge": 49, "Sb": 18, "Se": 33}, "density_g_per_cm3": 5.378, "youngs_modulus_gpa": null, "mean_coordination": 3.3, "mean_bond_length_angstrom": 2.581, "formation_energy_ev_per_atom": -0.013, "refractive_index": 4.808, "bulk_modulus_gpa": null, "shear_modulus_gpa": null, "hse06_gap_between_levels_at_gamma_ev": 0.429, "failures": ["It gave no response to a field. As VASP had left it, its gap in r²SCAN is under 0.25 eV, which is too narrow for a finite field."], "structure_from_the_learned_potential": {"cubic_cell_side_angstrom": 13.74, "positions_angstrom": {"Ge": [[0.656, 13.454, 12.489], [0.696, 1.098, 2.32], [3.353, 6.628, 0.51], [3.777, 3.282, 13.582], [0.485, 11.708, 10.774], [7.287, 12.523, 1.998], [13.007, 2.297, 6.217], [5.302, 4.747, 7.883], [1.062, 5.78, 11.12], [13.578, 4.055, 9.441], [10.672, 13.152, 5.16], [1.3, 5.739, 1.743], [4.164, 13.536, 0.795], [10.425, 1.343, 3.441], [8.495, 13.542, 0.133], [12.168, 6.101, 4.924], [7.056, 8.756, 4.061], [8.483, 3.007, 3.62], [2.754, 10.845, 10.188], [11.716, 8.94, 10.535], [9.936, 7.253, 0.455], [4.105, 5.712, 4.553], [12.737, 2.21, 3.747], [4.852, 10.485, 7.072], [11.559, 4.252, 6.479], [12.798, 9.923, 5.593], [10.585, 1.424, 10.635], [4.055, 9.064, 11.417], [8.473, 7.461, 10.338], [0.567, 11.329, 6.935], [8.616, 5.999, 6.621], [2.562, 12.395, 3.979], [1.544, 3.24, 1.069], [12.904, 0.891, 0.37], [4.571, 11.192, 4.702], [10.448, 1.092, 0.92], [7.783, 8.695, 0.416], [5.0, 5.895, 2.247], [4.109, 7.763, 6.028], [8.631, 12.033, 11.87], [10.837, 10.94, 0.876], [7.56, 5.587, 8.881], [3.31, 1.869, 7.388], [3.308, 5.282, 12.198], [4.43, 1.168, 12.516], [11.891, 0.287, 7.229], [1.224, 8.235, 10.434], [12.9, 12.208, 8.693], [10.841, 11.075, 9.443]], "Sb": [[0.547, 7.78, 4.94], [7.353, 3.794, 12.343], [8.37, 11.979, 8.729], [10.971, 6.552, 11.735], [10.128, 3.442, 13.246], [8.716, 11.394, 5.878], [4.55, 12.855, 10.129], [6.892, 9.411, 9.106], [4.952, 6.641, 10.552], [0.565, 11.921, 2.236], [0.439, 8.433, 2.126], [3.793, 0.88, 3.221], [9.928, 7.496, 4.789], [12.5, 4.703, 2.72], [6.26, 13.305, 4.34], [1.809, 1.77, 11.26], [10.528, 9.387, 6.857], [9.798, 4.906, 1.931]], "Se": [[1.92, 4.912, 4.031], [9.879, 1.001, 8.295], [2.271, 12.188, 0.058], [11.448, 4.971, 8.731], [5.368, 12.844, 7.646], [13.028, 1.718, 9.941], [13.408, 6.318, 12.991], [5.512, 11.575, 0.728], [7.193, 6.844, 12.357], [8.847, 10.739, 2.441], [3.449, 6.307, 8.165], [11.012, 12.726, 11.384], [13.441, 3.077, 13.209], [12.105, 11.565, 3.959], [7.186, 6.759, 2.547], [11.499, 8.589, 1.903], [5.228, 3.865, 5.63], [13.488, 9.731, 12.048], [1.376, 13.28, 5.854], [4.597, 2.9, 9.212], [2.491, 10.095, 7.862], [6.946, 1.093, 12.34], [2.306, 0.269, 9.144], [8.285, 3.568, 9.898], [6.628, 7.538, 6.292], [5.51, 3.687, 1.483], [6.125, 10.434, 11.391], [9.628, 9.899, 12.647], [13.252, 8.27, 8.718], [3.263, 8.936, 13.69], [1.086, 3.533, 7.301], [9.166, 3.689, 5.918], [4.674, 9.205, 3.416]]}}, "structure_relaxed_by_dft": {"cubic_cell_side_angstrom": 13.716, "positions_angstrom": {"Ge": [[0.585, 13.414, 12.481], [0.717, 1.012, 2.321], [3.352, 6.563, 0.479], [3.708, 3.126, 13.341], [0.541, 11.731, 10.682], [7.284, 12.423, 2.023], [12.955, 2.401, 6.174], [5.341, 4.626, 7.854], [1.104, 5.913, 11.116], [13.484, 4.335, 9.29], [10.733, 13.139, 5.167], [1.242, 5.719, 1.637], [4.211, 13.434, 0.818], [10.456, 1.338, 3.475], [8.537, 13.341, 0.172], [12.024, 6.088, 4.811], [6.977, 8.678, 4.103], [8.359, 2.744, 3.691], [2.854, 10.81, 10.145], [11.69, 8.912, 10.413], [10.001, 7.13, 0.54], [4.033, 5.586, 4.486], [12.774, 2.262, 3.689], [5.008, 10.933, 7.137], [11.387, 4.283, 6.38], [12.825, 9.852, 5.594], [10.541, 1.483, 10.604], [4.163, 9.081, 11.441], [8.525, 7.436, 10.453], [0.637, 11.276, 6.9], [8.463, 6.068, 6.589], [2.6, 12.388, 3.942], [1.571, 3.186, 1.095], [12.832, 0.84, 0.424], [4.625, 11.219, 4.705], [10.381, 1.024, 0.966], [7.885, 8.61, 0.48], [4.973, 5.77, 2.191], [3.901, 7.678, 5.897], [8.668, 11.901, 11.848], [10.887, 10.876, 0.904], [7.563, 5.589, 8.935], [3.402, 1.676, 7.353], [3.371, 5.265, 12.11], [4.626, 0.944, 12.445], [11.958, 0.344, 7.211], [1.238, 8.399, 10.438], [12.922, 12.176, 8.612], [10.843, 11.142, 9.471]], "Sb": [[0.511, 7.631, 4.965], [7.271, 3.747, 12.364], [8.363, 11.966, 8.76], [10.976, 6.516, 11.687], [10.003, 3.387, 13.341], [8.724, 11.448, 5.892], [4.575, 13.034, 10.072], [6.937, 9.396, 9.282], [4.966, 6.647, 10.467], [0.597, 11.835, 2.225], [0.508, 8.458, 2.158], [3.806, 0.917, 3.192], [9.832, 7.568, 4.767], [12.373, 4.707, 2.585], [6.29, 13.423, 4.302], [1.495, 1.904, 11.296], [10.487, 9.376, 6.85], [9.576, 4.749, 2.065]], "Se": [[1.829, 4.863, 4.024], [9.916, 1.042, 8.252], [2.276, 12.147, 0.017], [11.343, 5.202, 8.576], [5.245, 13.382, 7.315], [12.956, 1.936, 9.833], [13.46, 6.378, 13.035], [5.422, 11.375, 0.962], [7.162, 6.762, 12.412], [8.876, 10.671, 2.486], [3.469, 6.165, 8.172], [11.022, 12.77, 11.366], [13.342, 3.064, 13.235], [12.11, 11.506, 3.961], [7.145, 6.723, 2.522], [11.493, 8.556, 1.971], [5.216, 3.769, 5.581], [13.426, 9.769, 11.987], [1.36, 13.268, 5.803], [4.7, 2.764, 9.214], [2.667, 10.147, 7.765], [7.108, 1.009, 12.343], [2.25, 0.284, 9.204], [8.3, 3.557, 9.933], [6.448, 7.555, 6.33], [5.444, 3.536, 1.365], [6.213, 10.416, 11.582], [9.741, 9.795, 12.63], [13.368, 8.409, 8.626], [3.143, 8.855, 13.63], [1.0, 3.655, 7.262], [8.993, 3.685, 5.967], [4.553, 9.1, 3.531]]}}, "structure_as_vasp_had_left_it": {"cubic_cell_side_angstrom": 13.737, "positions_angstrom": {"Ge": [[0.583, 13.444, 12.49], [0.715, 1.023, 2.321], [3.375, 6.597, 0.509], [3.729, 3.159, 13.388], [0.534, 11.751, 10.692], [7.285, 12.449, 2.021], [12.976, 2.396, 6.182], [5.357, 4.605, 7.876], [1.128, 5.936, 11.138], [13.514, 4.328, 9.303], [10.739, 13.167, 5.168], [1.252, 5.741, 1.648], [4.204, 13.489, 0.794], [10.465, 1.349, 3.473], [8.549, 13.377, 0.173], [12.052, 6.098, 4.814], [7.001, 8.711, 4.132], [8.368, 2.766, 3.689], [2.822, 10.74, 10.14], [11.685, 8.931, 10.442], [10.009, 7.151, 0.539], [4.058, 5.58, 4.517], [12.79, 2.264, 3.696], [5.003, 10.898, 7.133], [11.417, 4.29, 6.384], [12.84, 9.872, 5.583], [10.548, 1.501, 10.605], [4.206, 9.084, 11.465], [8.546, 7.435, 10.466], [0.628, 11.298, 6.897], [8.485, 6.063, 6.607], [2.595, 12.409, 3.926], [1.578, 3.204, 1.103], [12.854, 0.857, 0.415], [4.61, 11.229, 4.707], [10.402, 1.032, 0.964], [7.883, 8.632, 0.488], [5.001, 5.799, 2.222], [3.915, 7.641, 5.975], [8.681, 11.933, 11.862], [10.89, 10.898, 0.907], [7.586, 5.576, 8.95], [3.41, 1.658, 7.38], [3.39, 5.295, 12.159], [4.595, 0.992, 12.436], [11.969, 0.341, 7.217], [1.21, 8.439, 10.479], [12.932, 12.193, 8.62], [10.85, 11.161, 9.482]], "Sb": [[0.522, 7.646, 4.97], [7.278, 3.734, 12.384], [8.373, 11.99, 8.756], [10.998, 6.518, 11.717], [10.026, 3.396, 13.346], [8.73, 11.461, 5.887], [4.543, 13.001, 10.087], [6.954, 9.398, 9.274], [5.012, 6.641, 10.506], [0.58, 11.863, 2.212], [0.504, 8.478, 2.154], [3.809, 0.927, 3.19], [9.848, 7.572, 4.782], [12.403, 4.713, 2.581], [6.281, 13.421, 4.313], [1.52, 1.908, 11.306], [10.507, 9.395, 6.861], [9.6, 4.764, 2.056]], "Se": [[1.841, 4.885, 4.04], [9.916, 1.034, 8.254], [2.269, 12.176, 0.016], [11.375, 5.212, 8.579], [5.26, 13.348, 7.395], [12.97, 1.932, 9.845], [13.497, 6.407, 13.055], [5.426, 11.431, 0.927], [7.17, 6.763, 12.427], [8.862, 10.675, 2.482], [3.482, 6.149, 8.172], [11.036, 12.801, 11.377], [13.38, 3.082, 13.245], [12.116, 11.534, 3.956], [7.177, 6.755, 2.545], [11.501, 8.568, 1.978], [5.229, 3.742, 5.602], [13.418, 9.804, 12.021], [1.374, 13.29, 5.805], [4.694, 2.758, 9.25], [2.648, 10.128, 7.74], [7.097, 1.005, 12.355], [2.228, 0.266, 9.217], [8.314, 3.539, 9.95], [6.468, 7.555, 6.354], [5.474, 3.57, 1.387], [6.235, 10.444, 11.57], [9.743, 9.817, 12.65], [13.38, 8.434, 8.653], [3.164, 8.887, 13.652], [1.014, 3.636, 7.267], [9.019, 3.683, 5.972], [4.599, 9.132, 3.519]]}}, "notes_on_the_results": {"why_null": "Values of youngs_modulus_gpa, bulk_modulus_gpa and shear_modulus_gpa that aren't known to be sound are left out."}, "run_times": ["melt and quench on a learned NEP in LAMMPS, and an anneal on PET-MAD-S 1.6, 6 runs (100 atoms): 858 to 1,208 s each on 4 vCPUs (AMD EPYC, Intel Xeon).", "r²SCAN+rVV10 relaxation in our DFT code, 6 runs (100 atoms): 87 to 354 s each on 8 vCPUs (AMD EPYC).", "r²SCAN optical spectrum and HSE06 levels in our DFT code, 6 runs (100 atoms): 103 to 169 s each on 16 vCPUs (AMD EPYC, Intel Xeon)."]}